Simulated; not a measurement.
{"formula": "Cu6AuZn", "space_group": "P-6m2", "property": "Mössbauer parameters", "of": {"nucleus": "197Au"}, "method": {"name": "r²SCAN", "program": "dft", "known_error": "Those of linear gold(I) were 11 to 38% too small, and those of square-planar gold(III) up to 1.9 mm/s off, most of all where the measured one is near zero."}, "notes": ["Spin–orbit coupling is left out, which can move the gradients at and beside Au. In our tests it moved some heavy elements' by next to nothing, and Bi's in Bi₂Se₃ by over half.", "The line was fitted to shifts from −1.47 to +2.45 mm/s, so one outside that range may be further off."], "structure": {"cell": {"a": 5.216, "c": 4.253}, "sites": [["Cu", "3j", 0.501, 0.499, 0], ["Cu", "3k", 0.8271, 0.1729, 0.5], ["Au", "1a", 0, 0, 0], ["Zn", "1d", "1/3", "2/3", 0.5]], "relaxed_in": "r²SCAN", "starting_structure": "a calculated one from the Alexandria database"}, "values": {"sites": {"Au": {"isomer_shift_mm_per_s": null, "quadrupole_splitting_mm_per_s": 0.45, "Vzz_1e21_V_per_m2": 4.24, "asymmetry": 0, "Vzz_axis": "along c"}}}, "ground_state": {"method": "r²SCAN", "program": "dft", "energy_above_hull_meV_per_atom": 21, "magnetic_order": "none"}, "notes_on_the_results": {"notes": ["The parameters are for atoms at rest. Velocities are for the γ ray of 77.3 keV. The splitting has the sign of eQVzz, for the ground level's tabulated quadrupole moment Q of +547 mb (Stone, IAEA, INDC(NDS)-0833, 2021).", "At Au the isomer shift comes out as +2.75 mm/s.", "By Löwdin's projections in the DFT code, Au's d orbitals hold 9.74 electrons, and dxy + dx²−y² − (dxz + dyz)/2 − dz² is −0.01, with z along the axis of Vzz. These counts move charge from anions to cations, so they compare only between sites with like neighbours, and to about 0.03 electron. A positive imbalance makes Vzz more positive, but uneven p orbitals, which aren't counted, often outweigh it.", "The isomer shift is against a source in Pt, from the density at the nucleus by a straight line that is fitted to the measured shifts of 12 sites. It misses those by nearly a fifth of their range, so the shift isn't given as a value."]}, "run_times": {"this_property": ["r²SCAN single point with electric field gradients (8 atoms, 4,864 k-points): 2.4 min on 4 vCPUs (Intel Xeon).", "r²SCAN single point with electric field gradients on a coarser k-mesh as a check (8 atoms, 2,160 k-points): 1.7 min on 4 vCPUs (Intel Xeon).", "r²SCAN single point (8 atoms, 1,200 k-points): 47 s on 4 vCPUs (AMD EPYC).", "Together these used 20 vCPU-minutes."]}}